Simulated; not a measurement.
{"formula": "ErSF", "space_group": "P4/nmm", "property": "elastic stiffness", "method": {"name": "r²SCAN, from the stresses under strains of about 1% with the atoms relaxed, at 0 K", "program": "our DFT code", "known_error": "In our tests of r²SCAN on semiconductors and insulators without moments, the bulk modulus was typically 6% from the measured one (167 crystals), and the shear modulus 4%, mostly too high (57)."}, "notes": ["The constants are the independent ones, in Voigt's notation, with x along a and y in the plane of a and b.", "The first three moduli are a polycrystal's, as Hill's means of Reuss's and Voigt's bounds, and they give the sound speeds and the Debye temperature. The hydrostatic bulk modulus is a single crystal's, in the limit of zero pressure. The minimum conductivity is Cahill's estimate of what vibrations alone would carry in the same solid fully disordered, at high temperature, and isn't the crystal's.", "An elastically stable crystal can still have unstable vibrations.", "With 4f held in the core, any softening from those electrons' order or their response to a strain is left out. In our tests on 19 such crystals of trivalent lanthanides, eight of them elements, the bulk modulus was typically 4% from the measured one.", "The remaining notes are on the crystal's structure and ground state.", "Er is calculated as trivalent, with its 4f electrons held in the core, so their moment and levels are left out. Its PAW file is pslibrary's, regenerated with an added f projector that was set by agreement with VASP.", "The gap in r²SCAN is typically 20 to 30% too narrow, by our tests."], "caution": "The crystal's structure or ground state is in some doubt; see the notes after the results.", "values": {"bulk_modulus_GPa": 122, "shear_modulus_GPa": 65.9, "young_modulus_GPa": 167, "poisson_ratio": 0.27, "elastically_stable": true, "elastic_constants_GPa": {"C11": 205, "C12": 84.0, "C13": 82.7, "C33": 188, "C44": 64.3, "C66": 88.7}, "density_g_per_cm3": 7.74, "hydrostatic_bulk_modulus_GPa": 122, "bulk_modulus_bounds_GPa": [122, 122], "shear_modulus_bounds_GPa": [65.1, 66.7], "universal_anisotropy_index": 0.13, "bulk_over_shear_modulus": 1.85, "young_moduli_along_x_y_z_GPa": [155, 155, 141], "linear_compressibilities_along_x_y_z_per_TPa": [2.59, 2.59, 3.03], "longitudinal_sound_speed_km_per_s": 5.2, "transverse_sound_speed_km_per_s": 2.92, "mean_sound_speed_km_per_s": 3.25, "debye_temperature_K": 387, "minimum_lattice_thermal_conductivity_W_per_m_K": 0.98}, "measured": ["Measured: density 7.63 g/cm³ (tetragonal PbFCl type, X-ray density)."], "structure": {"origin_choice": 2, "cell": {"a": 3.722, "c": 6.759}, "sites": [["Er", "2c", 0.25, 0.25, 0.2258], ["S", "2c", 0.25, 0.25, 0.645], ["F", "2a", 0.75, 0.25, 0]], "relaxed_in": "r²SCAN", "starting_structure": "a measured one from the Crystallography Open Database"}, "ground_state": {"method": "r²SCAN", "program": "our DFT code", "energy_above_hull_meV_per_atom": 0, "magnetic_order_without_4f_moments": "none"}, "notes_on_the_results": {"notes": ["The remaining notes are on the crystal's structure and ground state.", "Learned potentials relaxed some other structures of this formula and put them higher, and DFT didn't calculate them, so one may still be lower."]}, "run_times": {"this_property": ["Our DFT code, r²SCAN relaxation in a fixed cell for the elastic constants, 4 runs (6 atoms, 192 k-points): from 13 s (3 steps) to 17 s (4 steps) on 4 vCPUs (AMD EPYC), summing to 60 s."]}}